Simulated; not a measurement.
{"formula": "LaAuAl", "space_group": "Pnma", "property": "vacancy", "of": {"defect": "Al vacancy", "charge": 0}, "method": {"name": "r²SCAN supercell, relaxed in a fixed cell", "program": "dft", "known_error": "In 25 pure metals the vacancy's energy was 0.3 eV from the measured one on average and up to 1.1 eV off; no alloy or metallic compound was checked, and of magnetic compounds only two oxides, whose O vacancies were 0.3 and 0.9 eV too high."}, "notes": ["It is in a supercell of 48 atoms that repeats every 10.9 Å.", "Its cell was run without spin, so no moment was looked for.", "In the compound the chemical potential of Al is at most its element's, and wherever it is lower, the vacancy costs less by as much.", "The values leave out spin–orbit coupling.", "The remaining notes are on the crystal's structure and ground state.", "A real form can lie above another if it is made at high pressure or temperature. DFT can also misrank two forms, as r²SCAN puts rutile above anatase, and hcp Co above bcc."], "values": {"formation_energy_with_its_atom_put_in_its_element_eV": 1.17, "the_same_with_no_atom_moved_eV": 1.64, "element_as": "fcc Al (space group Fm-3m)", "change_of_net_moment_muB": null}, "structure": {"cell": {"a": 7.731, "b": 4.67, "c": 7.696}, "sites": [["La", "4c", 0.0134, 0.25, 0.1903], ["Au", "4c", 0.3065, 0.25, 0.9081], ["Al", "4c", 0.1706, 0.25, 0.5832]], "relaxed_in": "r²SCAN", "starting_structure": "a calculated one from the Materials Project"}, "ground_state": {"method": "r²SCAN", "program": "dft", "energy_above_hull_meV_per_atom": 23, "magnetic_order": "none"}, "notes_on_the_results": {"notes": ["Relaxing moves the nearest atoms: 4 Au by 0.11 to 0.27 Å outwards; 2 La by 0.32 Å inwards.", "A learned potential (PET-OMat) gave DFT its first guess, and found no other low minimum by pushing the atoms around this vacancy. From the undistorted crystal, DFT reached the same energy.", "The remaining notes are on the crystal's structure and ground state.", "The crystal lies 23 meV per atom above another structure of this formula, one from OQMD in space group Imm2."]}, "run_times": {"this_property": ["The learned potential PET-OMat, relaxations of a supercell with a vacancy (47 atoms, 1 defect position): 19 s on 16 vCPUs (Intel Xeon).", "r²SCAN relaxation in a fixed cell, 3 runs (16 k-points): from 33 s to 47 s (both of those: 47 atoms, 5 steps) on 16 vCPUs (AMD EPYC), summing to 2.1 min.", "r²SCAN single point, 3 runs: from 12 s (12 atoms, 512 k-points) to 2.2 min (47 atoms, 128 k-points) on 16 vCPUs (AMD EPYC), summing to 2.8 min.", "r²SCAN single point (12 atoms, 64 k-points): 11 s on 4 vCPUs (AMD EPYC).", "Together these used 83 vCPU-minutes.", "Its runs, timed or not, include those on the perfect crystal, but not any shared ones behind its element's energy."]}}